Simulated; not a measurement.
{"formula": "TiFe2B2", "space_group": "I4/mmm", "property": "relaxed structure and formation energy", "method": {"name": "r²SCAN", "program": "dft", "known_error": "On magnetic metals in our tests, it missed measured formation enthalpies by 0.08 eV per atom and volumes by 2% on average. Its competing phases and elements may have used any of our builds. Put on one zero, their energies agreed within 0.13 meV per atom in nine of ten, but about one magnetic run in fifty ended in another state."}, "notes": ["A learned potential took the relaxation's first steps, and DFT finished it. No distortion of lower symmetry was looked for, except any that an order of spins or orbitals brings, so the crystal may be unstable against one.", "The hull is built from a list of measured and predicted phases of these elements, in the same method. Most of those were relaxed by a learned potential and then loosely by DFT, which in a few left the potential's cell as it was.", "In our tests the cohesive energies of 22 transition metals missed by 0.4 eV per atom on average, and a compound carries its elements' errors in proportion.", "The states at the Fermi level are averaged over about 0.1 eV.", "The formation energy is relative to ω-Ti (lower in r²SCAN than its usual form), ferromagnetic bcc Fe and α-rhombohedral B.", "Our list of phases has no other structure of this formula, so none was compared.", "r²SCAN puts the magnetic metals Cr, Fe and Co too low in energy beside many of their compounds, so one that has been made can seem unstable, most of all where that element is among its competing phases. In our tests, the formation energies of CoSb, Co₂P, Zr₂Co, HfCo₂, FeGe, FeSi and Cr₃Si lay about 0.1 to 0.2 eV per atom above measured ones, but those of Pt's alloys with Cr or Fe (CrPt₃, FePt, FePt₃ and Fe₃Pt) lay about as far below.", "r²SCAN can give a metal moments that are too large, or that the real one lacks, and can choose the wrong order."], "structure": {"cell": {"a": 3.285, "c": 9.018}, "sites": [["Ti", "2a", 0, 0, 0], ["Fe", "4d", 0, 0.5, 0.25], ["B", "4e", 0, 0, 0.4053]], "relaxed_in": "r²SCAN", "before_relaxation": {"source": "a guess, made by putting other elements into a known structure and scaling its cell", "space_group": "I4/mmm", "cell": {"a": 3.398, "c": 8.372}, "sites": [["Ti", "2a", 0, 0, 0], ["Fe", "4d", 0, 0.5, 0.25], ["B", "4e", 0, 0, 0.3858]]}}, "values": {"formation_energy_eV_per_atom": -0.508, "energy_above_hull_meV_per_atom": 161, "cohesive_energy_eV_per_atom": 5.79, "band_gap_eV": 0.0, "states_at_fermi_level_per_eV_per_atom": 0.32, "unenhanced_sommerfeld_coefficient_mJ_per_K2_per_mol_of_atoms": 0.76, "density_g_per_cm3": 6.18, "volume_Å3_per_atom": 9.73, "magnetic_order": "ferromagnetic", "kind_of_order_is_decided_in_this_method": true, "net_moment_μB_per_formula_unit": 3.89, "dimensions_of_bonding": 3, "is_polar": false, "nearest_neighbours_Å": {"B–B": 1.71, "Fe–B": 2.16, "Ti–B": 2.47}, "neighbours": {"Ti": "8 B at 2.47 Å, 8 Fe at 2.79 Å and 4 Ti at 3.28 Å", "Fe": "4 B at 2.16 Å, 4 Fe at 2.32 Å and 4 Ti at 2.79 Å [FeB₄ tetrahedron, angles 99 to 115°]", "B": "1 B at 1.71 Å, 4 Fe at 2.16 Å and 4 Ti at 2.47 Å"}, "lowest_mixture_of_other_formulas": [{"formula": "TiB2", "space_group": "P6/mmm", "share_of_atoms": 0.6, "formation_energy_eV_per_atom": -1.115, "structure_is_from": "the Materials Project"}, {"formula": "Fe", "share_of_atoms": 0.4}], "energy_above_that_mixture_meV_per_atom": 161}, "run_times": {"relaxation_and_ground_state": ["The learned potential PET-OMat, first guess at the structure, which DFT may not use (5 atoms): 9 s on 4 vCPUs (AMD EPYC).", "r²SCAN single point, 18 runs: from 3 s (5 atoms, 200 k-points, spin-polarised) to 21 s (10 atoms, 432 k-points, spin-polarised, light settings) on 4 vCPUs, summing to 3.1 min.", "r²SCAN single point, 6 runs (spin-polarised): from 6 s (10 atoms, 576 k-points, light settings) to 19 s (20 atoms, 288 k-points, light settings) on 16 vCPUs, summing to 82 s.", "r²SCAN relaxation (5 atoms, 864 k-points, spin-polarised, 6 steps): 14 s on 4 vCPUs (Intel Xeon).", "r²SCAN relaxation, 2 runs (spin-polarised, 5 steps): 18 s (10 atoms, 384 k-points) and 33 s (20 atoms, 196 k-points) on 16 vCPUs (Intel Xeon).", "r²SCAN single point, 3 runs (spin-polarised, light settings): from 10 s (5 atoms, 864 k-points) to 68 s (10 atoms, 432 k-points) on 4 vCPUs, summing to 97 s.", "r²SCAN relaxation (5 atoms, 800 k-points, spin-polarised, 9 steps): 2.4 min on 4 vCPUs (Intel Xeon).", "r²SCAN single point with band energies (5 atoms, 2,048 k-points, bands at 348 k-points, spin-polarised): 12 s on 16 vCPUs (Intel Xeon).", "Together these used 69 vCPU-minutes."]}}